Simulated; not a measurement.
{"formula": "CaIrSn", "space_group": "P-62m", "property": "Mössbauer parameters", "of": {"nucleus": "193Ir"}, "method": {"name": "r²SCAN", "program": "dft", "known_error": "These runs use's own PAW data, which differ from the ground state's."}, "notes": ["Spin–orbit coupling is left out, which can move the gradients at and beside Ir and Sn. In our tests it moved some heavy elements' by next to nothing, and Bi's in Bi₂Se₃ by over half."], "structure": {"cell": {"a": 7.208, "c": 4.278}, "sites": [["Ca", "3f", 0.4119, 0, 0], ["Ir", "1a", 0, 0, 0], ["Ir", "2d", "1/3", "2/3", 0.5], ["Sn", "3g", 0.7466, 0, 0.5]], "relaxed_in": "r²SCAN", "starting_structure": "a calculated one from the Alexandria database"}, "values": {"sites": {"Ir1": {"isomer_shift_mm_per_s": 0.1, "quadrupole_splitting_mm_per_s": -0.77, "Vzz_1e21_V_per_m2": -4.99, "asymmetry": 0, "Vzz_axis": "along c"}, "Ir2": {"isomer_shift_mm_per_s": 0.99, "quadrupole_splitting_mm_per_s": 2.57, "Vzz_1e21_V_per_m2": 16.7, "asymmetry": 0, "Vzz_axis": "along c"}}, "mean_isomer_shift_mm_per_s": 0.69}, "ground_state": {"method": "r²SCAN", "program": "dft", "energy_above_hull_meV_per_atom": 42, "magnetic_order": "none"}, "notes_on_the_results": {"notes": ["The parameters are for atoms at rest. Velocities are for the γ ray of 73 keV. The splitting has the sign of eQVzz, for the ground level's tabulated quadrupole moment Q of +751 mb (Stone, IAEA, INDC(NDS)-0833, 2021). A site's number counts its element's sites in the structure's order.", "By Löwdin's projections in the DFT code, Ir1's d orbitals hold 8.22 electrons, and dxy + dx²−y² − (dxz + dyz)/2 − dz² is +0.20, with z along the axis of Vzz; Ir2's d orbitals hold 8.36 electrons, and dxy + dx²−y² − (dxz + dyz)/2 − dz² is −0.24, with z along the axis of Vzz. These counts move charge from anions to cations, so they compare only between sites with like neighbours, and to about 0.03 electron. A positive imbalance makes Vzz more positive, but uneven p orbitals, which aren't counted, often outweigh it.", "The isomer shift is against Ir metal, from the density at the nucleus by a straight line that is fitted to the measured shifts of 7 sites. So few sites make the known error itself unsure, and five of them are complex ions, which we calculated in salts of our own choice.", "The remaining notes are on the crystal's structure and ground state.", "Another structure of this formula, one from OQMD in space group Pnma, lies 40 meV per atom below the crystal."]}, "run_times": {"this_property": ["r²SCAN single point with electric field gradients (9 atoms, 2,736 k-points): 2.5 min on 4 vCPUs (Intel Xeon).", "r²SCAN single point with electric field gradients on a coarser k-mesh as a check (9 atoms, 1,215 k-points): 52 s on 4 vCPUs (Intel Xeon).", "r²SCAN single point (9 atoms, 588 k-points): 52 s on 4 vCPUs (Intel Xeon).", "Together these used 17 vCPU-minutes."]}}